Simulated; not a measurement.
{"formula": "TiPd2Au", "space_group": "P4/mmm", "property": "plasma frequency and Fermi velocity", "method": {"name": "r²SCAN", "program": "The DFT code and BoltzTraP2 26.3.1", "known_error": "In our tests on 28 metals, its plasma frequencies missed the measured ones by 13% in the median and were mostly too high, most of all in the magnets Fe and FeSn, at 1.7 and 2.6 times the measured."}, "notes": ["BoltzTraP2 interpolated the bands from 292 irreducible k-points. The sums over the Fermi surface are at 300 K, without spin–orbit coupling. The plasma frequency is Drude's, unscreened. All electrons are taken to have one mean free path λ, which isn't calculated. Correlations that make electrons heavier are left out."], "structure": {"cell": {"a": 3.333, "c": 5.684}, "sites": [["Ti", "1a", 0, 0, 0], ["Pd", "2h", 0.5, 0.5, 0.2384], ["Au", "1b", 0, 0, 0.5]], "relaxed_in": "r²SCAN", "starting_structure": "a calculated one from the Alexandria database"}, "values": {"plasma_frequency_eV": 4.12, "rms_fermi_velocity_1e5_m_per_s": 4.46, "resistivity_times_mean_free_path_1e-16_ohm_m2": 14.1, "lowest_plasma_frequency_eV": 4.04, "highest_plasma_frequency_eV": 4.16, "resistivity_times_mean_free_path_along_best_axis_1e-16_ohm_m2": 13.1, "resistivity_times_mean_free_path_along_worst_axis_1e-16_ohm_m2": 16.8}, "ground_state": {"method": "r²SCAN", "program": "dft", "energy_above_hull_meV_per_atom": 59, "magnetic_order": "none"}, "notes_on_the_results": {"notes": ["The plasma frequency is 4.16 eV in the ab plane and 4.04 along c, with a root mean square of 4.12. On their own k-mesh, these sums have 0.52 states per eV and atom at the Fermi level.", "The resistivity times λ is 13.1 × 10⁻¹⁶ Ω m² in the ab plane and 16.8 along c, with a harmonic mean of 14.1."]}, "run_times": {"this_property": ["r²SCAN single point with band energies, 3 runs (4 atoms, 720 k-points): from 8 s (bands at 320 k-points) to 18 s (bands at 292 k-points) on 4 vCPUs, summing to 41 s.", "BoltzTraP2, band interpolation and Boltzmann transport, 2 runs (4 atoms, 4 bands): 3 s (126 irreducible k-points) and 3 s (292 irreducible k-points) on 4 vCPUs (AMD EPYC).", "Together these used 3.1 vCPU-minutes."]}}